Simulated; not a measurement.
{"formula": "B6O", "space_group": "R-3m", "property": "point defect", "of": {"defect": "S on O's site"}, "method": {"name": "r²SCAN supercell at one k-point, searched from several starting structures in PBEsol, corrected for its size, and set against HSE06's band edges", "program": "VASP 6.6.1, with our DFT code for the band edges and the permittivity, and pydefect 0.10.1 for the correction", "known_error": "This sort of defect wasn't checked systematically, but donors' levels deeper than 0.1 eV were 0.4 eV from measured ones on average, and anion vacancies' 0.6 eV; formation energies were 0.5 eV off for Schottky and Frenkel pairs, nearly all in halides, and a like calculation of neutral oxygen vacancies was 0.8 eV off."}, "notes": ["Charges from +2 to −2 were calculated, in a supercell of 112 atoms whose images lie 10.3 Å apart. There, at one mean-value k-point, away from Γ, VASP relaxed 14 defect structures with PBEsol, and then, with r²SCAN, the best at each charge that the defect held. A relaxation stops, often at its first step in the second functional, once it is predicted to gain under 4 meV more in the first or 8 meV in the second, and that gain is counted. One that runs out of steps may have up to 50 meV left. The size correction (after Kumagai and Oba) uses a static permittivity of 6.2 to 6.3 by axis.", "O₂ is taken as no richer than at 1000 K and 1 bar, and all else is at 0 K.", "An electron that might trap itself beside it wasn't sought. Only the nearest neighbours are listed, so longer bonds may be left out. HSE06 often makes so wide a gap too narrow, by a few tenths of an eV or, in the widest, by over 2 eV, so levels may lie further from one edge or both than is given, and one just inside the true gap may be missed. The edges' error also passes into the formation energies of charged states, and of those with a shallow or localised carrier.", "The remaining notes are on the crystal's structure and ground state.", "The gap in r²SCAN is typically 20 to 30% too narrow, by our tests."], "structure": {"cell": {"a": 5.372, "c": 12.28}, "sites": [["B", "18h", 0.1105, 0.8895, 0.3875], ["B", "18h", 0.1581, 0.8419, 0.1404], ["O", "6c", 0, 0, 0.1218]], "relaxed_in": "r²SCAN", "starting_structure": "a measured one from the Crystallography Open Database"}, "values": {"host_band_gap_eV": 2.81, "stable_charges": [0], "transition_levels": [], "formation_energy_with_fermi_level_at_valence_band_top_eV": {"0": 1.27}, "formation_energy_with_fermi_level_in_mid_gap_eV": 1.27, "growth_for_these_energies": {"favours_the_defect": "most", "chemical_potentials_from_elements_at_0_K_eV": {"S": -1.02, "O": -4.11}, "in_equilibrium_with": ["solid B₆S from our own calculations"]}}, "ground_state": {"method": "r²SCAN", "program": "our DFT code", "energy_above_hull_meV_per_atom": 0, "magnetic_order": "none"}, "notes_on_the_results": {"notes": ["Aligned by the mean electrostatic potential, HSE06's valence-band top lies 0.47 eV below r²SCAN's, and its conduction-band bottom 0.22 eV above r²SCAN's, whose gap is 2.12 eV with the supercell's settings. Unless it is said below, a deep level stays put while those edges move, so its depth changes by that edge's shift.", "The defect is neutral at every Fermi level, with no level in the gap.", "At a charge of 0, it has 3 B at 1.76 Å, where O had 3 B at 1.49 Å, and lies 0.4 Å off the site."]}, "run_times": {"this_property": ["Our DFT code, r²SCAN single point (14 atoms, 108 k-points): 3 s on 4 vCPUs (AMD EPYC 9R45).", "Our DFT code, HSE06 single point with band energies (14 atoms, 108 k-points, bands at 2 k-points): 18 s on 16 vCPUs (AMD EPYC).", "Our DFT code, r²SCAN single point with band energies (14 atoms, 6×6×6 k-mesh, bands at 4 k-points): 3 s on 4 vCPUs (AMD EPYC 9R45).", "Our DFT code, r²SCAN DFPT Γ-point phonons, permittivity and Born charges with their ground state (14 atoms, 175 k-points, further k-points of its own for the field's response): 12 s on 16 vCPUs (AMD EPYC).", "pydefect, finite-size charge corrections, 11 runs: 1 to 3 s each on 4 vCPUs (AMD EPYC), summing to 21 s.", "Its runs, timed or not, include those on the perfect crystal, and any on an element, but not those behind its hull of competing phases."]}}